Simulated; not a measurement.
{"formula": "ZnCO3", "space_group": "R-3c", "property": "relaxed structure and ground state", "method": {"name": "r²SCAN", "program": "VASP 6.6.1", "in_general": "The crystal is relaxed with density functional theory in VASP, a plane-wave PAW code, using r²SCAN, a meta-GGA functional, with spin. DFT starts from a learned potential's guess (PET-MAD or PET-OMat) where that lies near the starting structure, and from the starting structure too where the guess goes far. A few collinear magnetic orders are tried wherever a moment survives, and the relaxation keeps the starting symmetry unless such an order lowers it. All this is at 0 K, for perfectly ordered crystals, without zero-point energy, spin–orbit coupling, a Hubbard U or long-range dispersion forces. VASP gives the energies, forces and stresses, and our own optimiser moves the atoms and the cell, with the stress corrected for the finite cutoff."}, "structure": {"cell": {"a": 4.652, "c": 14.968}, "sites": [["Zn", "6b", 0, 0, 0], ["C", "6a", 0, 0, 0.25], ["O", "18e", 0.2763, 0, 0.25]], "relaxed_in": "r²SCAN", "starting_structure": "a measured one from the Crystallography Open Database", "before_relaxation": {"space_group": "R-3c", "cell": {"a": 4.653, "c": 15.025}, "sites": [["Zn", "6b", 0, 0, 0], ["C", "6a", 0, 0, 0.25], ["O", "18e", 0.2764, 0, 0.25]]}}, "values": {"volume_Å3_per_atom": 9.35, "density_g_per_cm3": 4.45, "formation_energy_eV_per_atom": -1.569, "cohesive_energy_eV_per_atom": 5.07, "band_gap_eV": 4.37, "least_direct_gap_eV": 5.32, "magnetic_order": "none"}, "measured": ["Measured at an unlisted temperature: a = 4.653 Å and c = 15.025 Å (American Mineralogist 46, 1283, 1961; COD 9000099). The relaxed volume is 0.4% smaller. In the measured cell, the relaxed fractional coordinates put every atom within 0.01 Å of its measured place."], "notes_on_the_results": {"notes": ["Relaxed ZnCO₃: space group R-3c, 10 atoms in the primitive cell, 9.35 Å³ per atom, 4.45 g/cm³", "Neighbours: Zn has 6 O at 2.11 Å [ZnO₆ octahedron]. C has 3 O at 1.29 Å. O has 1 C at 1.29 Å and 2 Zn at 2.11 Å. The shortest Zn–Zn distance is 3.67 Å.", "Formation energy: −1.569 eV per atom, from hcp Zn (space group P6_3/mmc), graphite (space group P6_3/mmc) and O₂ molecules.", "Cohesive energy: 5.07 eV per atom, from free atoms. The elements' own are Zn 1.46, C 7.61, O 2.81.", "Magnetism: no moments survive from a start with parallel spins.", "Band gap (r²SCAN): 4.37 eV, indirect, from the zone-boundary point k = (0, 0.5, 1) to a point near k = (0, 0, 1). The least direct gap is 5.32 eV, at a point near k = (0, 0, 0.63). Here k is in the reciprocal axes of the conventional cell."]}, "run_times": {"this_calculation": ["VASP, r²SCAN single point, 2 runs (10 atoms): 77 s (4×4×4 k-mesh, spin-polarised, light settings) and 3.3 min (245 k-points) on 4 vCPUs.", "The learned potential PET-OMat, finite-difference Hessian to precondition DFT's relaxation (10 atoms): 13 s on 4 vCPUs (AMD EPYC).", "VASP, r²SCAN relaxation (10 atoms, 4×4×4 k-mesh, 2 steps): 1.8 min on 4 vCPUs (Intel Xeon).", "VASP, r²SCAN single point with band energies (10 atoms, 100 k-points, bands at 139 k-points): 9.5 min on 4 vCPUs (AMD EPYC).", "Together these used 65 vCPU-minutes."]}}